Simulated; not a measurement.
{"formula": "Rh3PdPt4", "space_group": "I4/mmm", "property": "electric field gradients and quadrupole couplings", "method": {"name": "r²SCAN", "program": "our DFT code", "known_error": "These runs use our DFT code's usual PAW data, as the ground state did."}, "notes": ["The gradients are for atoms at rest. Vzz is the tensor's principal value of largest size. A coupling is the size of eQVzz/h, for the isotope's tabulated quadrupole moment Q (Stone, IAEA, INDC(NDS)-0833, 2021). A site's number counts its element's sites in the structure's order.", "Spin–orbit coupling is left out, which can move the gradients at and beside Pt. In our tests it moved some heavy elements' by next to nothing, and Bi's in Bi₂Se₃ by over half.", "We haven't compared a gradient at Pt with measurement, so the known error doesn't cover it.", "The gradients are those of the magnetic state, whose order, uneven filling of the orbitals or slight distortion can give a site a gradient or an asymmetry that the structure's symmetry forbids. Where it makes a site's atoms differ, the largest is given. An NQR line leaves out the hyperfine field of that order, which would split it.", "The remaining notes are on the crystal's structure and ground state.", "The magnetic orders were compared without spin–orbit coupling, which is strong on Rh, and can change which is lowest.", "r²SCAN can give a metal moments that are too large, or that the real one lacks, and can choose the wrong order."], "caution": "Some of these results are doubtful; see the notes after them.", "values": {"sites": {"Rh1": {"Vzz_1e21_V_per_m2": 1.47, "asymmetry": 0.0}, "Rh2": {"Vzz_1e21_V_per_m2": -1.29, "asymmetry": 0.0}, "Pd": {"Vzz_1e21_V_per_m2": -0.68, "asymmetry": 0.0, "isotope": "105Pd", "quadrupole_coupling_size_MHz": 10.9, "highest_NQR_line_MHz": 3.27}, "Pt": {"Vzz_1e21_V_per_m2": -0.69, "asymmetry": 0.69, "Vzz_axis": "at right angles to c"}}}, "structure": {"cell": {"a": 3.882, "c": 15.636}, "sites": [["Rh", "2a", 0, 0, 0], ["Rh", "4e", 0, 0, 0.2502], ["Pd", "2b", 0, 0, 0.5], ["Pt", "8g", 0, 0.5, 0.1263]], "relaxed_in": "r²SCAN", "starting_structure": "a calculated one from the Alexandria database"}, "ground_state": {"method": "r²SCAN", "program": "our DFT code", "energy_above_hull_meV_per_atom": 15, "magnetic_order": "ferromagnetic"}, "notes_on_the_results": {"notes": ["At Pt, a coarser mesh of k-points changes the gradient by 11%.", "By Löwdin's projections in our DFT code, Pt's d orbitals hold 8.89 electrons, and dxy + dx²−y² − (dxz + dyz)/2 − dz² is −0.01, with z along the axis of Vzz. These counts move charge from anions to cations, so they compare only between sites with like neighbours, and to about 0.03 electron. A positive imbalance makes Vzz more positive, but uneven p orbitals, which aren't counted, often outweigh it.", "The gradient at Pd and Pt is what is left of large parts that cancel. In our repeats of gradients over 0.3 × 10²¹ V/m² that passed our other checks, our DFT code's and VASP's sizes differed by over a quarter at 3 of 36 sites of Pd.", "At Rh1, Rh2 and Pd, a coarser mesh of k-points may change the gradient by up to a quarter, or by 0.04 × 10²¹ V/m² where it is small."]}, "run_times": {"this_property": ["Our DFT code, r²SCAN single point with electric field gradients (8 atoms, 3,456 k-points, spin-polarised): 47 s on 16 vCPUs (Intel Xeon).", "Our DFT code, r²SCAN single point with electric field gradients on a coarser k-mesh as a check (8 atoms, 1,600 k-points, spin-polarised): 4.3 min on 4 vCPUs (Intel Xeon).", "Our DFT code, r²SCAN single point (8 atoms, 784 k-points, spin-polarised): 78 s on 4 vCPUs (AMD EPYC).", "Together these used 35 vCPU-minutes."]}}